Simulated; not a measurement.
{"formula": "Mg2SiO4", "space_group": "Pnma", "property": "relaxed structure and ground state", "method": {"name": "PBE", "program": "VASP 6.6.1", "in_general": "The crystal is relaxed with density functional theory in VASP, a plane-wave PAW code, using PBE, a GGA functional, with spin. DFT starts from a learned potential's guess (PET-MAD or PET-OMat) where that lies near the starting structure, and from the starting structure too where the guess goes far. A few collinear magnetic orders are tried wherever a moment survives, and the relaxation keeps the starting symmetry unless such an order lowers it. All this is at 0 K, for perfectly ordered crystals, without zero-point energy, spin–orbit coupling, a Hubbard U or long-range dispersion forces. VASP gives the energies, forces and stresses, and our own optimiser moves the atoms and the cell, with the stress corrected for the finite cutoff."}, "structure": {"cell": {"a": 10.326, "b": 6.049, "c": 4.801}, "sites": [["Mg", "4a", 0, 0, 0], ["Mg", "4c", 0.2227, 0.25, 0.4919], ["Si", "4c", 0.4064, 0.25, 0.9258], ["O", "4c", 0.0531, 0.25, 0.7224], ["O", "4c", 0.4083, 0.25, 0.2657], ["O", "8d", 0.1628, 0.5332, 0.277]], "relaxed_in": "PBE", "starting_structure": "a measured one from the Crystallography Open Database", "before_relaxation": {"space_group": "Pnma", "cell": {"a": 10.201, "b": 5.983, "c": 4.755}, "sites": [["Mg", "4a", 0, 0, 0], ["Mg", "4c", 0.2227, 0.25, 0.4915], ["Si", "4c", 0.406, 0.25, 0.9264], ["O", "4c", 0.0531, 0.25, 0.7211], ["O", "4c", 0.4084, 0.25, 0.2653], ["O", "8d", 0.1627, 0.5332, 0.2778]]}}, "values": {"volume_Å3_per_atom": 10.71, "density_g_per_cm3": 3.12, "formation_energy_eV_per_atom": -2.804, "band_gap_eV": 4.65, "least_direct_gap_eV": 4.65, "magnetic_order": "none"}, "measured": ["Measured at an unlisted temperature: a = 10.201 Å, b = 5.983 Å and c = 4.755 Å (Yamazaki and Toraya, Journal of Applied Crystallography, 1999; COD 9014297). The relaxed volume is 3.3% larger. In the measured cell, the relaxed fractional coordinates put every atom within 0.01 Å of its measured place."], "notes_on_the_results": {"notes": ["Relaxed Mg₂SiO₄: space group Pnma, 28 atoms in the primitive cell, 10.71 Å³ per atom, 3.12 g/cm³", "Neighbours: Mg1 has 6 O (2 at 2.09, 2 at 2.11 and 2 at 2.15 Å) [MgO₆ octahedron, angles 75 to 105°]. Mg2 has 6 O at 2.07 to 2.23 Å [MgO₆ octahedron, angles 72 to 110°]. Si has 4 O (1 at 1.63, 2 at 1.66 and 1 at 1.67 Å) [SiO₄ tetrahedron, angles 102 to 116°]. O1 has 1 Si at 1.67 Å and 3 Mg (1 at 2.07 and 2 at 2.09 Å). O2 has 1 Si at 1.63 Å and 3 Mg (2 at 2.11 and 1 at 2.20 Å). O3 has 1 Si at 1.66 Å and 3 Mg (1 at 2.09, 1 at 2.15 and 1 at 2.23 Å). The shortest Mg–Si distance is 2.72 Å, Mg–Mg 3.02 Å and Si–Si 3.66 Å.", "Formation energy: −2.804 eV per atom, from hcp Mg (space group P6_3/mmc), Si (space group Fd-3m) and O₂ molecules.", "Magnetism: no moments survive from a start with parallel spins.", "Band gap (PBE): 4.65 eV, direct, at Γ."]}, "run_times": {"this_calculation": ["VASP, PBE single point, 2 runs (28 atoms): 54 s (16 k-points, spin-polarised, light settings) and 74 s (90 k-points) on 32 vCPUs.", "The learned potential PET-OMat, finite-difference Hessian to precondition DFT's relaxation (28 atoms): 10 s on 4 vCPUs (AMD EPYC).", "VASP, PBE relaxation (28 atoms, 16 k-points, 3 steps): 74 s on 32 vCPUs (Intel Xeon).", "VASP, PBE single point with band energies (28 atoms, 36 k-points, bands at 76 k-points): 2.7 min on 32 vCPUs (Intel Xeon).", "Together these used 3.3 vCPU-hours."]}}